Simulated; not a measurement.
{"formula": "BaRhIrSi2", "space_group": "I-4m2", "property": "electric field gradients and quadrupole couplings", "method": {"name": "r²SCAN", "program": "dft", "known_error": "These runs use's own PAW data, which differ from the ground state's."}, "notes": ["The gradients are for atoms at rest. Vzz is the tensor's principal value of largest size. A coupling is the size of eQVzz/h, for the isotope's tabulated quadrupole moment Q (Stone, IAEA, INDC(NDS)-0833, 2021).", "Spin–orbit coupling is left out, which can move the gradients at and beside Ir. In our tests it moved some heavy elements' by next to nothing, and Bi's in Bi₂Se₃ by over half."], "caution": "Some of these results are doubtful; see the notes after them.", "structure": {"cell": {"a": 4.111, "c": 12.182}, "sites": [["Ba", "2a", 0, 0, 0], ["Rh", "2c", 0, 0.5, 0.25], ["Ir", "2d", 0, 0.5, 0.75], ["Si", "4e", 0, 0, 0.3457]], "relaxed_in": "r²SCAN", "starting_structure": "a calculated one from the Alexandria database"}, "values": {"sites": {"Ba": {"Vzz_1e21_V_per_m2": -12.2, "asymmetry": 0.0, "isotope": "137Ba", "quadrupole_coupling_size_MHz": 69.9, "highest_NQR_line_MHz": 34.9}, "Rh": {"Vzz_1e21_V_per_m2": 1.27, "asymmetry": 0.0}, "Ir": {"Vzz_1e21_V_per_m2": 11.4, "asymmetry": 0.0, "Vzz_axis": "along c", "isotope": "191Ir", "quadrupole_coupling_size_MHz": 224, "highest_NQR_line_MHz": 112}, "Si": {"Vzz_1e21_V_per_m2": 1.54, "asymmetry": 0.71}}}, "ground_state": {"method": "r²SCAN", "program": "dft", "energy_above_hull_meV_per_atom": 32, "magnetic_order": "none"}, "notes_on_the_results": {"notes": ["By Löwdin's projections in the DFT code, Ir's d orbitals hold 8.10 electrons, and dxy + dx²−y² − (dxz + dyz)/2 − dz² is −0.20, with z along the axis of Vzz. These counts move charge from anions to cations, so they compare only between sites with like neighbours, and to about 0.03 electron. A positive imbalance makes Vzz more positive, but uneven p orbitals, which aren't counted, often outweigh it.", "The gradient at Ir is less sure than the known error says.", "At Ba, Rh and Si, a coarser mesh of k-points may change the gradient by up to a quarter, or by 0.04 × 10²¹ V/m² where it is small."]}, "run_times": {"this_property": ["r²SCAN single point with electric field gradients (5 atoms, 4,000 k-points): 57 s on 4 vCPUs (Intel Xeon).", "r²SCAN single point with electric field gradients on a coarser k-mesh as a check (5 atoms, 1,944 k-points): 26 s on 4 vCPUs (Intel Xeon).", "r²SCAN single point (5 atoms, 864 k-points): 18 s on 4 vCPUs (AMD EPYC).", "Together these used 6.7 vCPU-minutes."]}}